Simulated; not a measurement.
{"formula": "C10H21NO7Zn", "space_group": "P-1", "property": "electric field gradients and quadrupole couplings", "method": {"name": "r²SCAN+rVV10", "program": "dft", "known_error": "In our tests on 74 crystals, 83 quadrupole couplings of various elements lay typically 10% from the measured ones, and within 25% four times in five, though small ones can be far off."}, "notes": ["The gradients are for atoms at rest. Vzz is the tensor's principal value of largest size. A coupling is the size of eQVzz/h, for the isotope's tabulated quadrupole moment Q (Stone, IAEA, INDC(NDS)-0833, 2021). A site's number counts its element's sites in the structure's order.", "Our tests had no ²H, and no ¹⁴N in a molecule. Where water or a CH₃, NH₃ or NH₄ group turns, a measured coupling is an average, and can be far smaller.", "The remaining notes are on the crystal's structure and ground state.", "In a crystal of molecules, the gap in r²SCAN+rVV10 was typically 35 to 45% narrower than by G₀W₀ in our tests."], "caution": "Some of these results are doubtful; see the notes after them.", "structure": {"cell": {"a": 5.983, "b": 10.358, "c": 10.938, "alpha": 73.17, "beta": 77.8, "gamma": 84.89}, "sites": [["N", "2i", 0.0265, 0.168, 0.1636], ["H", "2i", 0.061, 0.4474, 0.6962], ["H", "2i", 0.1142, 0.5913, 0.4002], ["H", "2i", 0.0633, 0.9546, 0.1879], ["H", "2i", 0.0856, 0.6059, 0.0368], ["H", "2i", 0.1436, 0.9897, 0.6936], ["H", "2i", 0.1124, 0.6985, 0.2436], ["H", "2i", 0.1525, 0.1712, 0.8932], ["H", "2i", 0.1674, 0.9071, 0.4066], ["H", "2i", 0.1872, 0.8446, 0.9674], ["H", "2i", 0.2395, 0.3129, 0.0246], ["H", "2i", 0.2718, 0.0266, -0.0057], ["H", "2i", 0.3014, 0.5282, 0.8238], ["H", "2i", 0.2332, 0.2636, 0.5404], ["H", "2i", 0.3246, 0.8308, 0.8106], ["H", "2i", 0.3292, 0.1289, 0.4074], ["H", "2i", 0.3761, 0.0007, 0.2789], ["H", "2i", 0.3797, 0.617, 0.9627], ["H", "2i", 0.3821, 0.1758, 0.1161], ["H", "2i", 0.4206, 0.2461, 0.6506], ["H", "2i", 0.3836, 0.405, 0.5416], ["H", "2i", 0.4888, 0.7387, 0.1594], ["Zn", "2i", 0.0047, 0.2847, 0.2937], ["C", "2i", 0.0274, 0.027, 0.2458], ["C", "2i", 0.1021, 0.593, 0.3012], ["C", "2i", 0.1826, 0.7958, 0.8916], ["C", "2i", 0.2009, 0.0041, 0.3336], ["C", "2i", 0.206, 0.6438, 0.9452], ["C", "2i", 0.2393, 0.2033, 0.0652], ["C", "2i", 0.2812, 0.136, 0.9549], ["C", "2i", 0.3026, 0.5124, 0.2502], ["C", "2i", 0.4071, 0.7392, 0.5427], ["C", "2i", 0.3934, 0.2969, 0.5519], ["O", "2i", 0.1607, 0.5809, 0.8532], ["O", "2i", 0.1741, 0.1098, 0.3959], ["O", "2i", 0.2246, 0.6732, 0.5655], ["O", "2i", 0.2811, 0.3918, 0.2507], ["O", "2i", 0.4191, 0.8323, 0.5924], ["O", "2i", 0.5045, 0.1627, 0.8793], ["O", "2i", 0.4941, 0.568, 0.2101]], "relaxed_in": "r²SCAN+rVV10", "starting_structure": "a measured one from the Crystallography Open Database"}, "values": {"sites": {"N": {"Vzz_1e21_V_per_m2": -8.65, "asymmetry": 0.03, "Vzz_axis": "at 74° to its shortest bond (to C)", "isotope": "14N", "quadrupole_coupling_size_MHz": 4.27, "highest_NQR_line_MHz": 3.23}, "H1": {"Vzz_1e21_V_per_m2": 2.8, "asymmetry": 0.05, "isotope": "2H", "quadrupole_coupling_size_MHz": 0.194, "highest_NQR_line_MHz": 0.148}, "H2": {"Vzz_1e21_V_per_m2": 2.66, "asymmetry": 0.03, "isotope": "2H", "quadrupole_coupling_size_MHz": 0.184, "highest_NQR_line_MHz": 0.14}, "H3": {"Vzz_1e21_V_per_m2": 2.69, "asymmetry": 0.07, "isotope": "2H", "quadrupole_coupling_size_MHz": 0.186, "highest_NQR_line_MHz": 0.143}, "H4": {"Vzz_1e21_V_per_m2": 2.63, "asymmetry": 0.06, "isotope": "2H", "quadrupole_coupling_size_MHz": 0.182, "highest_NQR_line_MHz": 0.139}, "H5": {"Vzz_1e21_V_per_m2": 2.64, "asymmetry": 0.07, "isotope": "2H", "quadrupole_coupling_size_MHz": 0.182, "highest_NQR_line_MHz": 0.14}, "H6": {"Vzz_1e21_V_per_m2": 2.82, "asymmetry": 0.04, "isotope": "2H", "quadrupole_coupling_size_MHz": 0.195, "highest_NQR_line_MHz": 0.148}, "H7": {"Vzz_1e21_V_per_m2": 2.65, "asymmetry": 0.06, "isotope": "2H", "quadrupole_coupling_size_MHz": 0.183, "highest_NQR_line_MHz": 0.14}, "H8": {"Vzz_1e21_V_per_m2": 2.68, "asymmetry": 0.05, "isotope": "2H", "quadrupole_coupling_size_MHz": 0.185, "highest_NQR_line_MHz": 0.141}, "H9": {"Vzz_1e21_V_per_m2": 2.67, "asymmetry": 0.04, "isotope": "2H", "quadrupole_coupling_size_MHz": 0.185, "highest_NQR_line_MHz": 0.14}, "H10": {"Vzz_1e21_V_per_m2": 2.66, "asymmetry": 0.06, "isotope": "2H", "quadrupole_coupling_size_MHz": 0.184, "highest_NQR_line_MHz": 0.141}, "H11": {"Vzz_1e21_V_per_m2": 2.69, "asymmetry": 0.07, "isotope": "2H", "quadrupole_coupling_size_MHz": 0.186, "highest_NQR_line_MHz": 0.143}, "H12": {"Vzz_1e21_V_per_m2": 2.36, "asymmetry": 0.21, "isotope": "2H", "quadrupole_coupling_size_MHz": 0.163, "highest_NQR_line_MHz": 0.131}, "H13": {"Vzz_1e21_V_per_m2": 2.81, "asymmetry": 0.04, "isotope": "2H", "quadrupole_coupling_size_MHz": 0.194, "highest_NQR_line_MHz": 0.148}, "H14": {"Vzz_1e21_V_per_m2": 2.66, "asymmetry": 0.08, "isotope": "2H", "quadrupole_coupling_size_MHz": 0.184, "highest_NQR_line_MHz": 0.141}, "H15": {"Vzz_1e21_V_per_m2": 2.4, "asymmetry": 0.23, "isotope": "2H", "quadrupole_coupling_size_MHz": 0.166, "highest_NQR_line_MHz": 0.134}, "H16": {"Vzz_1e21_V_per_m2": 2.67, "asymmetry": 0.06, "isotope": "2H", "quadrupole_coupling_size_MHz": 0.184, "highest_NQR_line_MHz": 0.141}, "H17": {"Vzz_1e21_V_per_m2": 2.68, "asymmetry": 0.08, "isotope": "2H", "quadrupole_coupling_size_MHz": 0.185, "highest_NQR_line_MHz": 0.142}, "H18": {"Vzz_1e21_V_per_m2": 2.77, "asymmetry": 0.07, "isotope": "2H", "quadrupole_coupling_size_MHz": 0.192, "highest_NQR_line_MHz": 0.147}, "H19": {"Vzz_1e21_V_per_m2": 2.72, "asymmetry": 0.03, "isotope": "2H", "quadrupole_coupling_size_MHz": 0.188, "highest_NQR_line_MHz": 0.142}, "H20": {"Vzz_1e21_V_per_m2": 2.8, "asymmetry": 0.04, "isotope": "2H", "quadrupole_coupling_size_MHz": 0.193, "highest_NQR_line_MHz": 0.147}, "H21": {"Vzz_1e21_V_per_m2": 3.07, "asymmetry": 0.19, "isotope": "2H", "quadrupole_coupling_size_MHz": 0.212, "highest_NQR_line_MHz": 0.169}, "Zn": {"Vzz_1e21_V_per_m2": -4.16, "asymmetry": 0.36, "isotope": "67Zn", "quadrupole_coupling_size_MHz": 12.3, "highest_NQR_line_MHz": 3.59}, "C1": {"Vzz_1e21_V_per_m2": 2.89, "asymmetry": 0.24}, "C2": {"Vzz_1e21_V_per_m2": 0.85, "asymmetry": 0.44}, "C3": {"Vzz_1e21_V_per_m2": 2.82, "asymmetry": 0.23}, "C4": {"Vzz_1e21_V_per_m2": 4.03, "asymmetry": 0.25}, "C5": {"Vzz_1e21_V_per_m2": 3.97, "asymmetry": 0.25}, "C6": {"Vzz_1e21_V_per_m2": 2.71, "asymmetry": 0.27}, "C7": {"Vzz_1e21_V_per_m2": 3.38, "asymmetry": 0.27}, "C8": {"Vzz_1e21_V_per_m2": 4.12, "asymmetry": 0.42}, "C9": {"Vzz_1e21_V_per_m2": 4.06, "asymmetry": 0.44}, "C10": {"Vzz_1e21_V_per_m2": 0.73, "asymmetry": 0.38}, "O1": {"Vzz_1e21_V_per_m2": 14.8, "asymmetry": 0.98, "isotope": "17O", "quadrupole_coupling_size_MHz": 9.18, "highest_NQR_line_MHz": 2.44}, "O2": {"Vzz_1e21_V_per_m2": -14.9, "asymmetry": 0.96, "isotope": "17O", "quadrupole_coupling_size_MHz": 9.21, "highest_NQR_line_MHz": 2.45}, "O3": {"Vzz_1e21_V_per_m2": 10.5, "asymmetry": 0.82, "isotope": "17O", "quadrupole_coupling_size_MHz": 6.47, "highest_NQR_line_MHz": 1.76}, "O4": {"Vzz_1e21_V_per_m2": -11.6, "asymmetry": 0.87, "isotope": "17O", "quadrupole_coupling_size_MHz": 7.17, "highest_NQR_line_MHz": 1.94}, "O5": {"Vzz_1e21_V_per_m2": -11.8, "asymmetry": 0.56, "isotope": "17O", "quadrupole_coupling_size_MHz": 7.33, "highest_NQR_line_MHz": 2.09}, "O6": {"Vzz_1e21_V_per_m2": 16.2, "asymmetry": 0.99, "isotope": "17O", "quadrupole_coupling_size_MHz": 10.0, "highest_NQR_line_MHz": 2.65}, "O7": {"Vzz_1e21_V_per_m2": -11.0, "asymmetry": 0.76, "isotope": "17O", "quadrupole_coupling_size_MHz": 6.84, "highest_NQR_line_MHz": 1.88}}}, "ground_state": {"method": "r²SCAN+rVV10", "program": "dft", "energy_above_hull_meV_per_atom": 129, "magnetic_order": "none"}, "notes_on_the_results": {"notes": ["By Löwdin's projections, N's p orbital along the axis of Vzz holds 1.65 electrons, and the two across it 1.16 each on average. These counts move charge from anions to cations, so they compare only between sites with like neighbours, and to about 0.03 electron. In our tests such counts followed large changes of a gradient, but not always those of about 10%.", "Where the asymmetry is near 1, Vzz's sign and axis say little.", "The remaining notes are on the crystal's structure and ground state.", "Its volume ends 7% smaller than in the measured structure from which it began. The calculation leaves out thermal and zero-point expansion."]}, "run_times": {"this_property": ["r²SCAN+rVV10 single point with electric field gradients (80 atoms, 72 k-points): 61 s on 16 vCPUs (Intel Xeon).", "r²SCAN+rVV10 single point (80 atoms, 72 k-points): 96 s on 16 vCPUs (Intel Xeon).", "Together these used 42 vCPU-minutes."]}}